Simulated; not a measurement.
{"formula": "Ta6S", "space_group": "P-1", "property": "vacancy", "of": {"defect": "S vacancy", "charge": 0}, "method": {"name": "r²SCAN supercell, relaxed in a fixed cell", "program": "dft", "known_error": "In 25 pure metals the vacancy's energy was 0.3 eV from the measured one on average and up to 1.1 eV off; no alloy or metallic compound was checked, and of magnetic compounds only two oxides, whose O vacancies were 0.3 and 0.9 eV too high."}, "notes": ["It is in a supercell of 56 atoms that repeats every 9.8 Å.", "In the compound the chemical potential of S is at most its element's, and wherever it is lower, the vacancy costs less by as much.", "The values leave out spin–orbit coupling."], "structure": {"cell": {"a": 5.246, "b": 7.547, "c": 7.548, "alpha": 113.9, "beta": 98.35, "gamma": 109.03}, "sites": [["Ta", "1a", 0, 0, 0], ["Ta", "1d", 0.5, 0, 0], ["Ta", "2i", 0.0022, 0.3707, 0.2949], ["Ta", "2i", 0.1498, 0.721, 0.1501], ["Ta", "2i", 0.2283, 0.0641, 0.6911], ["Ta", "2i", 0.441, 0.2262, 0.4092], ["Ta", "2i", 0.4719, 0.4248, 0.1362], ["S", "2i", 0.0733, 0.3001, 0.585]], "relaxed_in": "r²SCAN", "starting_structure": "a measured one from the Crystallography Open Database"}, "values": {"formation_energy_with_its_atom_put_in_its_element_eV": 3.46, "the_same_with_no_atom_moved_eV": 3.87, "element_as": "orthorhombic S₈ (space group Fddd)", "change_of_net_moment_muB": 0.0}, "ground_state": {"method": "r²SCAN", "program": "dft", "energy_above_hull_meV_per_atom": 0, "magnetic_order": "none"}, "notes_on_the_results": {"notes": ["Relaxing moves the nearest atoms: 7 Ta by between 0.21 Å inwards and 0.02 Å outwards.", "A learned potential (PET-OMat) gave DFT its first guess, and found no other low minimum by pushing the atoms around this vacancy."]}, "run_times": {"this_property": ["The learned potential PET-OMat, relaxations of a supercell with a vacancy (55 atoms, 1 defect position): 25 s on 16 vCPUs (Intel Xeon).", "r²SCAN relaxation in a fixed cell, 2 runs (18 k-points, 5 steps): 53 s (56 atoms) and 57 s (55 atoms) on 16 vCPUs (AMD EPYC).", "r²SCAN single point, 5 runs: from 32 s (55 atoms, 18 k-points) to 3.2 min (55 atoms, 168 k-points) on 16 vCPUs (AMD EPYC), summing to 8.2 min.", "r²SCAN single point (14 atoms, 72 k-points): 14 s on 4 vCPUs (AMD EPYC).", "Together these used 2.8 vCPU-hours.", "Its runs, timed or not, include those on the perfect crystal, but not any shared ones behind its element's energy."]}}